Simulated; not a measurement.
{"formula": "Li2Ba3PaO6", "space_group": "P-3m1", "property": "orbital make-up of the electronic states", "method": {"name": "r²SCAN, with Löwdin's projections of the states", "program": "our DFT code", "known_error": "In our tests on 61 crystals, our DFT code and VASP agreed within 0.05 eV on a centre and 1 point on a share nine times in ten, but another choice of orbitals often changes a share by 10 to 60% of itself, and typically moves a centre by 0.1 eV, or by 0.3 for an early metal's d and 0.7 for a metal's p."}, "notes": ["Our DFT code projects the states on free atoms' orbitals, made orthogonal by Löwdin's method, and our own script averages over energy, so counts and shares are approximate.", "A shell's centre is the mean energy of the middle 80% of its filled states, over all its element's atoms, and its marks are the means around their 10% and 90% points. Its count includes its share of the bonds, so a formally empty shell has one too.", "What a shell has below the lowest energy that is counted, as in the 2s bands of N, O and F, is left out, so its count can be short.", "Energies are from the Fermi level, and states are counted down to −12 eV, or −17 for Ba 5p. A shell may have gaps between its marks, so its centre is a mean and needn't be a level. Weight in a distant band can pull a mark far out, and the centre too.", "In reality the 5f states of Pa are much changed by spin–orbit coupling and by correlation, which are left out, so their figures are only a rough guide.", "Densities of states are of both spins, and are converged to about 5%, except beside narrow peaks and in dips. Those at the Fermi level are averaged over about 0.1 eV, so beside a steep edge they take in its tail.", "The empty d shell of Ba is projected on for the shares, and not for the counts.", "The d shells of Ba and Pa are wide enough to take in part of the neighbours' states, so their weight in the filled states and at the Fermi level can be too high.", "These states are calculated without spin–orbit coupling, which would split Ba 5p.", "The remaining notes are on the crystal's structure and ground state.", "Few compounds of Pa have been made, so a missing competing phase is likelier than usual."], "caution": "Some of these results are doubtful; see the notes after them.", "values": {"filled_shells": {"Ba 5p": {"electrons_per_atom": 5.9, "centre_eV": -14.26, "lower_mark_eV": -14.5, "upper_mark_eV": -14.0}, "Pa 6d": {"electrons_per_atom": 1.7, "centre_eV": -5.3, "lower_mark_eV": -5.7, "upper_mark_eV": -4.7}, "Pa 5f": {"electrons_per_atom": 1.6, "centre_eV": -4.14, "lower_mark_eV": -4.7, "upper_mark_eV": -3.1}, "O 2p": {"electrons_per_atom": 5.0, "centre_eV": -4.3, "lower_mark_eV": -5.5, "upper_mark_eV": -3.1}}, "states_at_the_fermi_level_per_eV_per_atom": 0.13, "mean_states_per_eV_per_atom_in_ranges_from_the_fermi_level": {"−1.5 to 0 eV": 0.056, "−0.3 to 0 eV": 0.12, "0 to 0.3 eV": 0.17, "0 to 1.5 eV": 0.29}, "shares_at_the_fermi_level_percent": {"Ba 5d": 40, "O 2p": 6, "Pa 5f": 4, "Pa 6d": 1, "the rest": 50}, "states_at_the_fermi_level_per_eV_per_atom_of_its_element": {"Ba 5d": 0.21, "Pa 6d": 0.01, "Pa 5f": 0.057, "O 2p": 0.016}}, "structure": {"cell": {"a": 6.054, "c": 7.128}, "sites": [["Li", "2d", "1/3", "2/3", 0.2245], ["Ba", "1a", 0, 0, 0], ["Ba", "2d", "1/3", "2/3", 0.639], ["Pa", "1b", 0, 0, 0.5], ["O", "6i", 0.1664, 0.8336, 0.3184]], "relaxed_in": "r²SCAN", "starting_structure": "a calculated one from the Alexandria database"}, "ground_state": {"method": "r²SCAN", "program": "our DFT code", "energy_above_hull_meV_per_atom": 52, "magnetic_order": "none"}, "notes_on_the_results": {"notes": ["Within 1.5 eV of the Fermi level the density of states, per eV and atom and averaged over about 0.1 eV, is highest (0.96) at +1.20 eV. It stays above half of that from +1.07 to +1.28 eV. Unaveraged, it is under 0.002, as in a gap or a very light band, from about −2.59 to −0.79 eV.", "The rest of the states lies in shells that aren't named, such as most elements' outer s, or in no orbital, as between the atoms. At the Fermi level it is so large that the named shells are a poor description. Most metals' empty p shells aren't projected on, so their neighbours' counts and shares take in part of that weight.", "The remaining notes are on the crystal's structure and ground state.", "The ground state's Fermi level lies about 0.8 eV above a gap of about 1.8 eV, with 1 electron between them for every 12 atoms. r²SCAN puts the filled 5f levels of protactinium too high and the empty ones too low, which can close a gap. Such salts are usually insulators, so the real crystal may well have a gap."]}, "run_times": {"this_property": ["Our DFT code, r²SCAN single point with density of states, 2 runs (12 atoms, 245 k-points, 1,521-point k-mesh for the density of states): 29 to 34 s each on 16 vCPUs (Intel Xeon).", "Of these, the runs added for the analysis of the shells (methods run: r²SCAN) used 7.7 vCPU-minutes.", "Of these, the runs added for the analysis of the Fermi level (methods run: r²SCAN) used 9.1 vCPU-minutes.", "A calculation may also rest on runs that weren't added for it."]}}